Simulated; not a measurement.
{"formula": "Ba3Cr2O8", "space_group": "C2", "property": "band gap", "method": {"name": "HSE06, without phonons or spin–orbit coupling", "program": "dft", "known_error": "In our tests on 44 magnetic insulators of 3d metals, HSE06 missed the measured gap, mostly an edge of absorption, by 0.7 eV on average, and was usually too wide."}, "notes": ["HSE06 can hold up moments and open a false gap in a compound that is really a metal, as many with one d electron or a mixed valence are.", "Coordinates of k are in the reciprocal axes of the conventional cell.", "The remaining notes are on the crystal's structure and ground state.", "r²SCAN+U can choose the wrong magnetic order, or give one to a crystal that really has none.", "With a U, an order of the d orbitals can distort a crystal far more than it really does."], "structure": {"cell": {"a": 9.949, "b": 5.754, "c": 7.851, "beta": 114.82}, "sites": [["Ba", "2a", 0, 0, 0], ["Ba", "4c", 0.2057, 0.9772, 0.6178], ["Cr", "4c", 0.0931, 0.4771, 0.7795], ["O", "4c", 0.0116, 0.721, 0.2986], ["O", "4c", 0.017, 0.239, 0.3077], ["O", "4c", 0.1705, 0.4456, 0.0142], ["O", "4c", 0.2262, 0.4837, 0.6964]], "relaxed_in": "r²SCAN+U (U = 1 eV on Cr)", "starting_structure": "a measured one from the Crystallography Open Database"}, "values": {"band_gap_eV": 2.32, "gap_type": "direct", "valence_top_at": "zone-boundary point k = (0.5, 0.5, 0)", "conduction_bottom_at": "zone-boundary point k = (0.5, 0.5, 0)", "least_direct_gap_eV": 2.32, "sizes_of_the_largest_moments_within_atomic_spheres_μB": {"Cr": 0.77}}, "ground_state": {"method": "r²SCAN+U", "program": "dft", "energy_above_hull_meV_per_atom": 0, "band_gap_eV": 0.56, "magnetic_order": "ferromagnetic"}, "notes_on_the_results": {"notes": ["Both edges belong to the majority spin.", "The remaining notes are on the crystal's structure and ground state.", "The crystal's relaxation began in space group R-3m with 13 atoms in the primitive cell, and didn't keep that symmetry."]}, "run_times": {"this_property": ["HSE06 single point with band energies (13 atoms, 45 k-points, bands at 3 k-points, spin-polarised): 2.4 min on 16 vCPUs (AMD EPYC)."]}}